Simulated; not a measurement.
{"reaction": "[WO₂Cl(OH)₂(H₂O)]⁻ + Cl⁻ + H⁺ ⇌ [WO₂Cl₂(OH)(H₂O)]⁻ + H₂O", "what": "Exchange of hydroxide, oxide or water for Cl⁻, and a proton, to give W(VI) with 2 × chloride, at a net charge of −1", "ligand": {"name": "chloride", "as_a_neutral_molecule": "HCl", "SMILES_without_its_movable_protons,_and_with_its_donors_numbered": "[Cl-:1]"}, "about": "An equilibrium in water at 25 °C and infinite dilution, of the sort that decides what wet etches, cleans and polishes dissolve and keep in solution. A complex here has one central atom, and is given in its lowest form found, with whatever number of bound waters that has. Ions and ligands are crossed to fill series, so many of these species would really precipitate, polymerise or react further, or form too slowly to be seen, and none of that is considered.", "series": ["Exchange of hydroxide, oxide or water for Cl⁻, and a proton, to give M(VI) with 2 × chloride, at a net charge of −1", "Exchange of hydroxide, oxide or water for L, with a charge of −1, and a proton, to give W(VI) with 2 × L, at a net charge of −1", "Exchange of hydroxide, oxide or water for Cl⁻, and a proton, to give W(VI) with n × chloride, at a net charge of −1", "Exchange of hydroxide, oxide or water for Cl⁻, and a proton, to give W(VI) with 2 × chloride, at a net charge of q"], "method": {"solvent": "There are two models of the water, both inside a continuum. The fuller one gives each solute 12 explicit outer waters, beyond any that are bound to its centre. The other has no outer waters. The continuum has no hydrogen bonds, and hydrates small or highly charged ions too weakly, so without outer waters a reaction that neutralises charge is often too favourable by many powers of ten.", "structures": "The learned potential OrbMol-v2, with a cheap continuum and corrections from DFT, searched the number of bound waters, the donors, the protons' places, the shape and the conformation. The lowest forms were then relaxed in B3LYP-D4 by PySCF, in C-PCM water with SMD's radii, with def2-SVP on H to F, def2-TZVP on heavier atoms (less the main groups' f functions), and diffuse functions on N, chalcogens and halogens. They were ranked by their free energy in ωB97M-V, the main method, less 8 kJ/mol for each bound water, which is our estimate of its gain from outer waters. The lowest was given outer waters, as were any close second and any likely form with one or two more bound waters, which may last only among outer ones. The lowest of those was then taken, by that method and the potential's vibrations, or by DFT's own where those were in doubt. It's used in every method. The model with no outer waters uses the form from which that cluster was begun, which needn't be its own lowest. Except under its clusters, a species is described below as it is with no outer waters.", "outer_waters": "The learned potential searched about 250 arrangements of the outer waters on that form, and B3LYP-D4 relaxed the whole of the likeliest cluster in which the solute keeps its protons and ligands. Its vibrations are from one-sided differences of DFT's forces, less the potential's estimate of their anharmonic error. A solute X has the chemical potential of X(H₂O)₁₂, less that of (H₂O)₁₂ at a twelfth of the liquid's concentration. One minimum so stands for the liquid's many arrangements. Bound waters may come off as it relaxes, which leaves more than 12 outer ones, and those further ones are subtracted at water's own chemical potential. The solute's conformation isn't searched again among the waters, so it may keep an inner hydrogen bond that they would really open. A free ligand, or an ion with only water's ligands, usually has the mean of two or three independent searches. Any CCSD(T) value with outer waters is ωB97M-V's, plus what CCSD(T) changes in the reaction without them, in which each proton is for this counted as H₃O⁺ less H₂O. There is none if a species has another form among the waters.", "free_energies": "All methods share the terms for nuclear motion: a rigid rotor with B3LYP-D4's unscaled harmonic vibrations, from differences of its forces, with Grimme's free-rotor entropy for modes under about 100 cm⁻¹. Small imaginary wavenumbers, which waters' nearly free turns often give, count as real. The terms include the spin's multiplicity and the symmetry number, which for a complex and its clusters is that of its donors on the nearest ideal polyhedron, halved if it's chiral and its ligand isn't. A linear complex has the whole molecule's, if that is larger. Other forms, conformers and orbital degeneracy aren't counted. Solutes are at 1 mol/L, and water is the pure liquid.", "stand_ins": "So it searched again, with a closed-shell element standing in for the centre, for the forms and outer waters of [WO₂Cl(OH)₂(H₂O)]⁻, and for the forms and outer waters of [WO₂Cl₂(OH)(H₂O)]⁻. DFT relaxed both results with the real element, and the second was taken if it was clearly lower or a new form.", "energies": "Final energies are single points by PySCF, in the def2-TZVPD basis with density fitting, in SMD's continuum of water at 25 °C, with SMD18's radii for Br and I and at least 2 Å for each metal. Elements past Kr have def2's scalar-relativistic core potentials, and there is no other relativity, no spin–orbit coupling and no counterpoise correction. The second continuum is C-PCM, with 1.2 times the van der Waals radii (1.32 Å for H, and at least 2.4 Å for metals) and no surface tensions. The values in a vacuum are on the same structures. There most ions with two or more negative charges don't bind their last electrons, which only the basis holds in. CCSD(T) is a composite estimate of its basis limit in a vacuum, with ωB97M-V's solvation energy added: Hartree–Fock in quadruple zeta, MP2's correlation extrapolated from triple and quadruple zeta (both by PySCF), and Psi4's DLPNO-CCSD(T) less its local MP2 in triple zeta, with its normal cut-offs, but for a tight one on pairs and looser ones on triples. The bases are jun-cc-pV(n+d)Z for H, B to F and Al to Cl, cc-pwCVnZ for the d block, and aug-cc-pwCVnZ less its highest diffuse shell for the heavier p block, with core potentials from Cu on. The d block's outer cores and the heavier p block's d shells are correlated, and other cores are frozen. On 14 small reactions of ours, the local approximation was 0.014 eV (0.6% of their mean size) from canonical CCSD(T) on average, and at most 0.04 eV (3%), and bound every complex a little too weakly. The local approximation can err more for a metal's oxo ions than for other species. On seven such reactions it was within 0.04 eV of canonical CCSD(T) for four, and off by 1.0, 2.2 and 2.3 powers of ten for the rest, the last being for HMnO₄'s pKa with no outer waters, which it puts at −2.0 against the canonical −4.3 (about 50% off).", "water": "With outer waters, a water molecule's chemical potential is the step from (H₂O)₁₂ to (H₂O)₁₃, by the means of about 16 searches of each. Without them, it's that of one molecule in the continuum, at 55.34 mol/L.", "protons": "With outer waters, the proton's chemical potential is calculated, as the step from (H₂O)₁₂ to H⁺(H₂O)₁₂. Without them it isn't calculated: its hydration free energy is −1112.5 kJ/mol, which Tissandier and colleagues derived from measurements (as given by Kelly, Cramer and Truhlar, J. Phys. Chem. B 111, 408).", "properties": "Charges, spins and Wiberg's bond orders are of ωB97M-V's orbitals in SMD, in intrinsic atomic orbitals that are built on the free atoms' Hartree–Fock orbitals. The frontier levels are that calculation's too, where the lowest empty one is often a diffuse state, and the dipole is about the centre of mass.", "tests": "Of 464 species that were searched again with twice the starts, 13 came out over 14 kJ/mol lower with outer waters, which is 2.5 powers of ten in a constant, and 13 as much higher. The largest fall was 25 kJ/mol. Of 925 searches of outer waters on ions that had several, 1 ended over 25 kJ/mol above their middle one, or the lower of two. Such a stray is left out, but wouldn't be noticed in a complex with a ligand, which nearly always has only one. In 189 reactions with no outer waters, ωB97M-V/def2-QZVPPD was 2.9 kJ/mol from the main method on average (4.2% of their free energies' mean size). In 189 reactions with no outer waters, ωB97M-V by Psi4 was 0.9 kJ/mol from the main method on average (1.3% of their free energies' mean size).", "runs": "The runs below include those on rival forms, whose warnings needn't apply to the forms that are used."}, "results": [{"model": "with 12 outer waters", "equation": "[WO₂Cl(OH)₂(H₂O)]⁻ + Cl⁻ + H⁺ ⇌ [WO₂Cl₂(OH)(H₂O)]⁻ + H₂O", "known_error": "We found too few measured constants of this sort to check it. As a rough guide, this is the check of our binding constants. Against 553 binding constants that were measured, or follow from measured constants, ωB97M-V's values with 12 outer waters were 2.5 powers of ten off on average (50% of their mean size), with a mean error of +1.8.", "scatter": "Independent searches of one solute's outer waters scatter by about 6 kJ/mol, which here is a standard deviation of about 1.5 in the value.", "log₁₀ K of exchange": {"ωB97M-V": -3.8, "PBE0-D3(BJ)": -4.3, "r²SCAN-D4": -6.7}}, {"model": "with no outer waters", "equation": "[WO₂Cl(OH)₂(H₂O)]⁻ + Cl⁻ + H⁺ ⇌ [WO₂Cl₂(OH)(H₂O)]⁻ + H₂O", "known_error": "We found too few measured constants of this sort to check it. As a rough guide, this is the check of our binding constants. Against 553 binding constants that were measured, or follow from measured constants, ωB97M-V's values with no outer waters were 9.3 powers of ten off on average (185% of their mean size), with a mean error of +9.3.", "log₁₀ K of exchange": {"ωB97M-V": 3.0, "PBE0-D3(BJ)": 6.2, "r²SCAN-D4": 4.7, "LC-ωPBE-D3(BJ)": 6.2}, "in_another_continuum": {"ωB97M-V in C-PCM": -0.5}}], "free_energy's_parts_kJ_per_mol": {"ωB97M-V energy in a vacuum": -1436.7, "ωB97M-V SMD solvation": 262.7, "the protons' cited hydration": 1112.5, "B3LYP-D4 nuclear motion, with spin and symmetry": 44.6, "total with no outer waters": -16.9, "ωB97M-V change to the model with outer waters": 38.9, "total with 12 outer waters": 22.0}, "species": [{"species": "[WO₂Cl(OH)₂(H₂O)]⁻", "spin": "singlet", "coordination_number": 6, "shape": "distorted octahedral", "opposite_each_other": ["Cl and O", "H₂O and O", "OH and OH"], "bonds_to_the_centre": [{"donor": "Cl", "B3LYP-D4_lengths_Å": [2.648], "ωB97M-V_bond_orders": [0.35]}, {"donor": "O", "B3LYP-D4_lengths_Å": [1.741, 1.741], "ωB97M-V_bond_orders": [1.63, 1.62]}, {"donor": "OH", "B3LYP-D4_lengths_Å": [1.946, 1.948], "ωB97M-V_bond_orders": [0.75, 0.75]}, {"donor": "H₂O", "B3LYP-D4_lengths_Å": [2.444], "ωB97M-V_bond_orders": [0.17]}], "ωB97M-V_charges_e": {"W": 1.99, "Cl": -0.7, "O, on average": -0.74, "H₂O": 0.1, "OH, on average": -0.46}, "most_positive_proton": {"on": "O", "ωB97M-V_charge_e": 0.427, "B3LYP-D4_bond_length_Å": 0.972}, "ωB97M-V_levels_eV": {"highest filled": -10.021, "lowest empty": 0.755}, "ωB97M-V_dipole_D": 7.29, "ωB97M-V_SMD_solvation_energy_kJ_per_mol": -284.1, "CCSD_T1_diagnostic": 0.0208, "B3LYP-D4_zero_point_energy_kJ_per_mol": 150.7, "symmetry_number": 1, "searched": {"relaxations by the learned potential": 528, "constitutions ranked by DFT": 28, "forms that DFT began to relax": 13}, "other_forms": [{"form": "[WO₂Cl(OH)₂]⁻", "spin": "singlet", "shape": "square pyramidal", "donors": {"Cl": 1, "O": 2, "OH": 2}, "free_energy_above_it_with_no_outer_waters_kJ_per_mol": {"ωB97M-V": 1.9, "PBE0-D3(BJ)": -3.2, "r²SCAN-D4": 2.7, "LC-ωPBE-D3(BJ)": -0.6}}, {"form": "[WO₃Cl]⁻", "spin": "singlet", "shape": "tetrahedral", "donors": {"Cl": 1, "O": 3}, "free_energy_above_it_with_no_outer_waters_kJ_per_mol": {"ωB97M-V": 10.4, "PBE0-D3(BJ)": -0.4, "r²SCAN-D4": 11.0, "LC-ωPBE-D3(BJ)": 7.8}}], "its_clusters_with_outer_waters": [{"hydrogen_bonds_given_to_the_outer_waters": 4, "hydrogen_bonds_taken_from_them": 9, "ωB97M-V_charge_on_them_e": -0.09, "B3LYP-D4_bonds_to_the_centre_Å": {"Cl": [2.843], "O": [1.751, 1.757], "OH": [1.907, 1.924], "H₂O": [2.269]}, "ωB97M-V_chemical_potential_less_that_with_no_outer_waters_kJ_per_mol": 4.1}]}, {"species": "Cl⁻", "spin": "singlet", "ωB97M-V_most_negative_donor's_charge_e": -1.0, "ωB97M-V_levels_eV": {"highest filled": -8.9, "lowest empty": 2.17}, "ωB97M-V_dipole_D": 0.0, "ωB97M-V_SMD_solvation_energy_kJ_per_mol": -269.7, "CCSD_T1_diagnostic": 0.0066, "B3LYP-D4_zero_point_energy_kJ_per_mol": 0.0, "symmetry_number": 1, "its_clusters_with_outer_waters": [{"hydrogen_bonds_given_to_the_outer_waters": 0, "hydrogen_bonds_taken_from_them": 4, "ωB97M-V_charge_on_them_e": -0.25, "ωB97M-V_chemical_potential_less_that_with_no_outer_waters_kJ_per_mol": -32.2}, {"hydrogen_bonds_given_to_the_outer_waters": 0, "hydrogen_bonds_taken_from_them": 4, "ωB97M-V_charge_on_them_e": -0.27, "ωB97M-V_chemical_potential_less_that_with_no_outer_waters_kJ_per_mol": -30.5}, {"hydrogen_bonds_given_to_the_outer_waters": 0, "hydrogen_bonds_taken_from_them": 4, "ωB97M-V_charge_on_them_e": -0.26, "ωB97M-V_chemical_potential_less_that_with_no_outer_waters_kJ_per_mol": -31.9}]}, {"species": "[WO₂Cl₂(OH)(H₂O)]⁻", "spin": "singlet", "coordination_number": 6, "shape": "distorted octahedral", "opposite_each_other": ["Cl and O", "Cl and OH", "H₂O and O"], "bonds_to_the_centre": [{"donor": "Cl", "B3LYP-D4_lengths_Å": [2.417, 2.585], "ωB97M-V_bond_orders": [0.62, 0.4]}, {"donor": "O", "B3LYP-D4_lengths_Å": [1.731, 1.736], "ωB97M-V_bond_orders": [1.69, 1.67]}, {"donor": "OH", "B3LYP-D4_lengths_Å": [1.939], "ωB97M-V_bond_orders": [0.77]}, {"donor": "H₂O", "B3LYP-D4_lengths_Å": [2.401], "ωB97M-V_bond_orders": [0.18]}], "ωB97M-V_charges_e": {"W": 1.88, "Cl, on average": -0.59, "OH": -0.43, "O, on average": -0.69, "H₂O": 0.11}, "most_positive_proton": {"on": "O", "ωB97M-V_charge_e": 0.432, "B3LYP-D4_bond_length_Å": 0.972}, "ωB97M-V_levels_eV": {"highest filled": -9.865, "lowest empty": 0.259}, "ωB97M-V_dipole_D": 7.2, "ωB97M-V_SMD_solvation_energy_kJ_per_mol": -260.3, "CCSD_T1_diagnostic": 0.0206, "B3LYP-D4_zero_point_energy_kJ_per_mol": 121.1, "symmetry_number": 0.5, "searched": {"relaxations by the learned potential": 528, "constitutions ranked by DFT": 28, "forms that DFT began to relax": 16}, "other_forms": [{"form": "[WO₂Cl₂(OH)]⁻", "spin": "singlet", "shape": "square pyramidal", "donors": {"Cl": 2, "O": 2, "OH": 1}, "free_energy_above_it_with_no_outer_waters_kJ_per_mol": {"ωB97M-V": 7.9, "PBE0-D3(BJ)": 1.1, "r²SCAN-D4": 6.6, "LC-ωPBE-D3(BJ)": 5.3}}], "B3LYP-D4_harmonic_wavenumbers_cm⁻¹": "100 133 142 149 160 181 187 230 256 274 280 302 321 363 483 592 608 742 891 962 1592 3731 3769 3805", "B3LYP-D4_atoms_Å": "W 0.000 0.000 0.000; Cl -1.105 0.836 2.183; Cl -1.918 1.047 -1.033; O 0.961 -1.104 1.271; O 0.383 -1.002 -1.365; O 1.055 1.364 -0.159; O -1.703 -1.647 0.390; H 0.925 -0.808 2.196; H -1.311 -2.499 0.648; H -2.291 -1.407 1.126", "its_clusters_with_outer_waters": [{"hydrogen_bonds_given_to_the_outer_waters": 3, "hydrogen_bonds_taken_from_them": 5, "ωB97M-V_charge_on_them_e": -0.03, "B3LYP-D4_bonds_to_the_centre_Å": {"Cl": [2.408, 2.723], "O": [1.731, 1.744], "OH": [1.908], "H₂O": [2.284]}, "ωB97M-V_chemical_potential_less_that_with_no_outer_waters_kJ_per_mol": 9.4}], "the_first_cluster's_B3LYP-D4_atoms_Å": "W 0.000 0.000 0.000; Cl -0.500 1.288 2.347; Cl -1.744 1.469 -0.775; O 0.869 -1.190 1.213; O 0.024 -1.008 -1.407; O 1.287 1.133 -0.315; O -1.877 -1.104 0.688; H 0.560 -1.403 2.145; H -1.747 -1.985 1.148; H -2.552 -0.609 1.230; O 3.847 4.556 1.042; H 3.957 5.510 0.915; H 3.002 4.339 0.580; O 1.343 5.052 -2.744; H 2.012 5.752 -2.734; H 1.403 4.638 -1.849; O 1.500 3.888 -0.252; H 0.727 4.121 0.317; H 1.473 2.906 -0.304; O -3.509 0.360 2.232; H -2.723 0.859 2.538; H -3.812 -0.131 3.013; O -0.687 4.315 1.376; H -0.717 3.395 1.719; H -0.470 4.858 2.150; O 2.109 -3.309 0.085; H 2.796 -3.636 0.686; H 1.709 -2.526 0.543; O -1.582 -3.459 1.890; H -2.413 -3.920 2.083; H -1.089 -4.026 1.225; O -1.488 -4.134 -2.291; H -2.032 -4.854 -2.645; H -2.128 -3.411 -2.072; O -3.156 -2.059 -1.619; H -4.036 -2.354 -1.341; H -2.749 -1.678 -0.809; O -0.223 -4.822 0.056; H 0.643 -4.352 0.033; H -0.662 -4.594 -0.800; O 3.127 -2.219 -2.272; H 2.805 -2.630 -1.436; H 3.974 -2.653 -2.448; O -0.032 -1.961 3.568; H -0.666 -2.579 3.132; H -0.579 -1.239 3.915"}], "run_times": ["a search by a learned potential (OrbMol-v2, with a cheap continuum), with single points by B3LYP-D4 in C-PCM water in PySCF, 3 runs (3 to 14 atoms): 18 to 148 s each on 8 vCPUs (AMD EPYC).", "relaxation of the likeliest forms by B3LYP-D4 in C-PCM water, in PySCF, 6 runs (10 to 11 atoms): 58 to 267 s each on 8 vCPUs (AMD EPYC).", "a search by a learned potential (OrbMol-v2, with a cheap continuum), with single points and forces by B3LYP-D4 in C-PCM water in PySCF, 2 runs (13 to 14 atoms): 180 to 205 s each on 8 vCPUs (AMD EPYC).", "a search by a learned potential (OrbMol-v2, with a cheap continuum and a closed-shell stand-in for the centre), with single points by B3LYP-D4 in C-PCM water in PySCF, 2 runs (13 to 14 atoms): 127 to 129 s each on 8 vCPUs (AMD EPYC).", "a search by a learned potential (OrbMol-v2, with a cheap continuum and a closed-shell stand-in for the centre), with single points and forces by B3LYP-D4 in C-PCM water in PySCF, 2 runs (13 to 14 atoms): 150 to 155 s each on 8 vCPUs (AMD EPYC, Intel Xeon).", "relaxation of the likeliest forms by B3LYP-D4 in C-PCM water, in PySCF (3 atoms): 17 s on 4 vCPUs (AMD EPYC).", "vibrations by B3LYP-D4 in C-PCM water, in PySCF, 6 runs (3 to 11 atoms): 5 to 379 s each on 4 vCPUs (AMD EPYC).", "def2-TZVPD single points in PySCF, in four functionals in SMD water, and in ωB97M-V also in C-PCM and a vacuum, 12 runs (1 to 11 atoms): 9 to 328 s each on 4 vCPUs (AMD EPYC, Intel Xeon).", "a search for forms with more bound waters by a learned potential (OrbMol-v2, with a cheap continuum), with single points by B3LYP-D4 in C-PCM water in PySCF, 2 runs (13 to 14 atoms): 27 to 36 s each on 8 vCPUs (AMD EPYC, Intel Xeon).", "a search of outer waters by a learned potential (OrbMol-v2, with a cheap continuum), 5 runs (37 to 47 atoms): 419 to 926 s each on 32 vCPUs (AMD EPYC).", "relaxation with outer waters by B3LYP-D4 in C-PCM water, in PySCF, 7 runs (37 to 47 atoms): 310 to 1,048 s each on 16 vCPUs (AMD EPYC, Intel Xeon).", "a search of outer waters by a learned potential (OrbMol-v2, with a cheap continuum), with a closed-shell stand-in for the centre, 2 runs (46 to 47 atoms): 985 to 1,227 s each on 32 vCPUs (AMD EPYC).", "vibrations with outer waters by B3LYP-D4 in C-PCM water, in PySCF, 7 runs (37 to 47 atoms): 642 to 1,713 s each on 32 vCPUs (AMD EPYC).", "def2-TZVPD single points in PySCF, in three functionals in SMD water, 2 runs (46 to 47 atoms): 905 to 1,039 s each on 16 vCPUs (Intel Xeon).", "single point by B3LYP-D4 in C-PCM water, in PySCF (1 atoms): 11 s on 4 vCPUs (AMD EPYC).", "def2-TZVPD single points in PySCF, in three functionals in SMD water, 3 runs (37 atoms): 535 to 639 s each on 8 vCPUs (AMD EPYC, Intel Xeon)."]}